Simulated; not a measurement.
{"formula": "Ca2IrGa7", "space_group": "P-4m2", "property": "optical response and colour of a metal", "method": {"name": "r²SCAN", "program": "dft", "known_error": "In our tests on 21 metals, its reflectance near 633 nm missed the measured one by 4 percentage points in the median, but by 19 to 28 in copper, TiN and AuAl₂, and in an earlier test by 38 in VN."}, "notes": ["The spectrum is that of independent particles, without local fields or spin–orbit coupling. The free electrons' damping isn't calculated, but taken as 0.1 eV. The transitions between bands are smeared by 0.1 eV, and their lifetimes, which would smooth peaks and dips, are left out.", "A reflectance is a flat surface's at normal incidence, and the colour is that of its mirror reflection in daylight. They and ε are means over polarisations. The film is free-standing and has that mean ε, and the sunlight is AM1.5G. The sphere is far smaller than the wavelength, and a value for a range is a mean over photon energy.", "The lowest plasmon is taken as the first energy at which ε₁ rises through zero with an ε₂ under 2, or under 5 if that zero is sharp. The strongest peak of energy loss can lie far higher. Over 8 eV ε₁ often grazes zero, so the plasmon can be many eV wide, and another zero could have counted. Its energy hasn't been tested against measurement."], "structure": {"cell": {"a": 4.143, "c": 11}, "sites": [["Ca", "2g", 0, 0.5, 0.2406], ["Ir", "1a", 0, 0, 0], ["Ga", "1b", 0.5, 0.5, 0], ["Ga", "1c", 0.5, 0.5, 0.5], ["Ga", "1d", 0, 0, 0.5], ["Ga", "2g", 0, 0.5, 0.6411], ["Ga", "2g", 0, 0.5, 0.8676]], "relaxed_in": "r²SCAN", "starting_structure": "a calculated one from the Alexandria database"}, "values": {"unscreened_plasma_energy_of_free_electrons_eV": 4.73, "least_unscreened_plasma_energy_over_polarisations_eV": 2.67, "polarisation_of_plasmon_and_onset": "across c", "lowest_plasmon_eV": 14.12, "interband_onset_eV": null, "reflectance_percent": {"450 nm": 61, "550 nm": 60, "633 nm": 61, "650 nm": 59}, "permittivity_at_633_nm": {"ε1": 4.3, "ε2": 36}, "interband_ε2": {"0.5 eV": 43, "0.75 eV": 34, "1 eV": 27, "1.25 eV": 26, "1.5 eV": 17, "2 eV": 34, "3 eV": 14, "5 eV": 7.3}, "colour_CIELAB": {"L*": 82, "a*": 0, "b*": -1, "C*": 1}, "sunlight_absorbed_by_an_opaque_piece_percent": 39, "daylight_through_a_10_nm_film_percent": 15, "width_of_hyperbolic_range_eV": 0.0, "absorption_of_a_small_sphere_in_water_um2_per_um3": {"400 to 700 nm": 12, "700 to 1350 nm": 5.6}, "mean_interband_ε2_from_800_to_2500_nm": 28}, "ground_state": {"method": "r²SCAN", "program": "dft", "energy_above_hull_meV_per_atom": 94, "magnetic_order": "none"}, "notes_on_the_results": {"notes": ["The free electrons' plasma energy is 4.73 eV (5.5 across c and 2.7 along c). The plasmon is given for light polarised across c, where the crystal conducts best. That polarisation's ε₁ first rises through zero at 1.53 eV, but with an ε₂ of 13 that is too damped to count as a plasmon. The lowest zero that is sharp, or has little loss, is the plasmon at 14.12 eV.", "Up to 8 eV, the mean ε₂ of the transitions between bands has a local peak of 35 at 2.0 eV. For light polarised across c, the ε₂ of the transitions between bands is already over 1 at 0.3 eV, the lowest energy that is looked at, so no onset is given. A clear window, in which it stays under 1 just above the plasmon, is looked for only where the plasmon lies under 5 eV.", "At 633 nm, depending on the polarisation, it reflects 63% across c and 57% along c, a contrast of 6 points.", "Between 0.5 and 5 eV, a small sphere of it in water absorbs with its most prominent peak at 1.52 eV, where its cross-section for each volume is 9.8 μm² per μm³ and ε is −0.77 + 13i for the polarisation that absorbs most. By 5 eV that cross-section has risen further, to 73. The sphere's plasmon needs ε₁ near −3.5 and a small ε₂.", "From 0.54 eV to 1.53 eV, ε₁ is negative for one polarisation and positive for another, and that is the widest of several such stretches. But to count as hyperbolic it has to be larger in size than ε₂ in both, and no such range is 0.05 eV wide. Within that stretch it comes nearest at 1.06 eV, where ε is −19 + 28i across c and 18 + 26i along c."]}, "run_times": {"this_property": ["r²SCAN single point with independent-particle optics (10 atoms, 324 k-points, 162-point k-mesh for the optics, 137 bands, k·p interpolation between the k-points): 85 s on 4 vCPUs (Intel Xeon)."]}}